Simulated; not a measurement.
{"formula": "Ag4Ni3Sb2O10", "space_group": "C2/m", "property": "Bader charges", "method": {"name": "r²SCAN+U (U = 2.4 eV on Ni), with Bader's analysis of the density", "program": "our DFT code", "known_error": "In our tests on over 100 crystals, our DFT code's and VASP's mean charges of an element differed by 0.01 e in the median, and by about 0.3 e at most, in perchlorates, where our DFT code's match a calculation with all the electrons."}, "notes": ["A Bader charge is not an oxidation state: in a salt it's usually smaller, and in an alloy it also counts how the atoms share the space.", "Our own script averages the atoms' charges, and gives any maximum of the density on a bond between two like atoms of a non-metal or metalloid to those atoms.", "The values leave out spin–orbit coupling.", "The remaining notes are on the crystal's structure and ground state.", "In our tests on oxides of divalent Mn or Ni, the gap in r²SCAN with a U was mostly too narrow, by up to 1.8 eV.", "r²SCAN+U can choose the wrong magnetic order, or give one to a crystal that really has none."], "values": {"mean_charges_e": {"Ag": 0.56, "Ni": 1.33, "Sb": 3.0, "O": -1.22}, "mean_basin_volumes_Å3": {"Ag": 21.0, "Ni": 8.9, "Sb": 9.1, "O": 12.5}}, "structure": {"cell": {"a": 5.312, "b": 15.271, "c": 6.505, "beta": 105.9}, "sites": [["Ag", "4g", 0, 0.1002, 0], ["Ag", "4g", 0, 0.3019, 0], ["Ni", "2c", 0, 0, 0.5], ["Ni", "4h", 0, 0.1999, 0.5], ["Sb", "4h", 0, 0.3992, 0.5], ["O", "4i", 0.3996, 0, 0.6651], ["O", "8j", 0.1065, 0.3039, 0.334], ["O", "8j", 0.1238, 0.1, 0.3352]], "relaxed_in": "r²SCAN+U (U = 2.4 eV on Ni)", "starting_structure": "a guess, made by putting other elements into another crystal's structure, and relaxing or resizing it with learned potentials"}, "ground_state": {"method": "r²SCAN+U", "program": "our DFT code", "energy_above_hull_meV_per_atom": 0, "magnetic_order": "antiferromagnetic"}, "run_times": {"this_property": ["Our DFT code, r²SCAN+U single point with Bader charges (38 atoms, 96 k-points, spin-polarised): 2.3 min on 16 vCPUs (AMD EPYC)."]}}